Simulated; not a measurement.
{"formula": "La6RuIr2Br3", "space_group": "C2/m", "property": "Mössbauer parameters", "of": {"nucleus": "193Ir"}, "method": {"name": "r²SCAN+rVV10", "program": "dft", "known_error": "These runs use's own PAW data, which differ from the ground state's."}, "notes": ["Spin–orbit coupling is left out, which can move the gradients at and beside Ir. In our tests it moved some heavy elements' by next to nothing, and Bi's in Bi₂Se₃ by over half."], "structure": {"cell": {"a": 19.717, "b": 4.154, "c": 9.152, "beta": 111.02}, "sites": [["La", "4i", 0.1528, 0, 0.1096], ["La", "4i", 0.1777, 0, 0.5537], ["La", "4i", 0.4901, 0, 0.7825], ["Ru", "2a", 0, 0, 0], ["Ir", "4i", 0.3331, 0, 0.6656], ["Br", "2c", 0, 0, 0.5], ["Br", "4i", 0.3337, 0, 0.1661]], "relaxed_in": "r²SCAN+rVV10", "starting_structure": "a calculated one from the Alexandria database"}, "values": {"sites": {"Ir": {"isomer_shift_mm_per_s": 3.8, "quadrupole_splitting_mm_per_s": -3.12, "Vzz_1e21_V_per_m2": -20.2, "asymmetry": 0.15, "Vzz_axis": "at 60° to its shortest bond (to La)"}}}, "ground_state": {"method": "r²SCAN+rVV10", "program": "dft", "energy_above_hull_meV_per_atom": 0, "magnetic_order": "none"}, "notes_on_the_results": {"notes": ["The parameters are for atoms at rest. Velocities are for the γ ray of 73 keV. The splitting has the sign of eQVzz, for the ground level's tabulated quadrupole moment Q of +751 mb (Stone, IAEA, INDC(NDS)-0833, 2021).", "At Ir, a coarser mesh of k-points changes the quadrupole splitting by 0.16 mm/s.", "By Löwdin's projections in the DFT code, Ir's d orbitals hold 8.13 electrons, and dxy + dx²−y² − (dxz + dyz)/2 − dz² is −0.02, with z along the axis of Vzz. These counts move charge from anions to cations, so they compare only between sites with like neighbours, and to about 0.03 electron. A positive imbalance makes Vzz more positive, but uneven p orbitals, which aren't counted, often outweigh it.", "The isomer shift is against Ir metal, from the density at the nucleus by a straight line that is fitted to the measured shifts of 7 sites. So few sites make the known error itself unsure, and five of them are complex ions, which we calculated in salts of our own choice."]}, "run_times": {"this_property": ["r²SCAN+rVV10 single point with electric field gradients (12 atoms, 525 k-points): 2.5 min on 4 vCPUs (Intel Xeon).", "r²SCAN+rVV10 single point with electric field gradients on a coarser k-mesh as a check (12 atoms, 288 k-points): 2.8 min on 4 vCPUs (Intel Xeon).", "r²SCAN+rVV10 single point (12 atoms, 288 k-points): 67 s on 16 vCPUs (Intel Xeon).", "Together these used 39 vCPU-minutes."]}}